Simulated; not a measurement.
{"material": "ErAs on InGaAs₂(001)", "family": "semiconductors under one contact", "design": {"semiconductor": "InGaAs2", "face": "(001)", "contact": "ErAs"}, "name": "ErAs on InGaAs₂(001)", "semiconductor": "InGaAs2", "semiconductor_face": "(001)", "contact": "ErAs", "contact_structure": "rock salt", "contact_space_group": "Fm-3m", "spin": "none, so any magnetic order is left out", "terminating_element": null, "segregated_element": null, "method": "Periodic cells of alternating semiconductor and contact, each with two interfaces and its own orientation of the contact, which takes the strain. The learned potential PET-MAD chose each cell's endings and arrangement. Our DFT code then relaxed all but the semiconductor's middle in r²SCAN (PAW, 480 eV). A barrier joins r²SCAN's Fermi level to the bulk's HSE06 band edges through the electrostatic potential in that middle, with spin–orbit coupling in the valence edge. It and the interface energy are means of the cell's two interfaces. The interface energy is against the bulk semiconductor and the strained contact, whose strain energy is the learned potential's, at the chemical potentials given, which are in the middle of any range that is left free, and against the pure element for any added atoms. That with no reservoir has each cell at the potentials that favour it least, of those that the two crystals allow with the difference between the two mixed elements held as given. A relaxation has settled once its forces are under 0.12 eV/Å and the next step promises under 0.03 eV, or once they are under 0.35 eV/Å and two steps have gained under 0.03 eV.", "check_against_measurements": {"summary": "The calculated electron barriers were compared with 84 published values, for cleanly laid metals and a few silicides on 16 semiconductors, and their difference between two semiconductors under one contact was 0.42 eV off (root mean square), or 0.38 eV without two partly finished cases. Diamond, SiC, GaN and ZnO were then set aside, as their barriers had been 0.6 to 1.2 eV off in separate checks of changing the contact, and on the other eleven it was 0.30 eV off, against 0.58 eV for predicting none, with barriers that were 0.16 eV too low on average, and nearly 0.4 eV on ZnS, ZnTe and CdTe. The difference between two contacts on one III–V crystal was worse than predicting none, and so was that between two nitrides or other such compounds on Si or Ge. On Ge, counting a later comparison, six of the seven contacts that were calculated under 0.35 eV measure 0.49 to 0.60. The ordered alloys, InAs, GaSb, AlSb, AlP, BP, BAs, BeTe, CdSe, the polar faces of CdS, compound contacts on any of these but Si and Ge, hole barriers, interface energies and the effect of changing the face are unchecked.", "properties": {"electron barrier": {"bar": "missed, with an error in a change of 0.42 eV, against a bar of 0.40 and 1.50 for predicting no change, once two partly finished cases are counted", "least_change_taken_as_resolved": "0.45 eV"}}, "failed": {"a barrier's change between two contacts on one III–V crystal": "an error in a change of 0.22 eV, against a bar of 0.40 and 0.17 for predicting no change", "a barrier's change between two nitrides or other such compounds on Si or Ge": "an error in a change of 0.36 eV, against a bar of 0.40 and 0.26 for predicting no change"}}, "known_limit": "Where our DFT code holds a lanthanide's 4f shell in the core, it uses pslibrary's PAW files with an added f projector. That projector was set by agreement with VASP, so a repeat in VASP isn't wholly independent.", "notes": ["arsenic's chemical potential is against its layers as r²SCAN relaxed them, which lie much further apart than in grey arsenic", "the 4f electrons of Er are held in the core, as for a trivalent atom", "every interface is clean and at 0 K; the search lets the outer 3 to 4 Å of each crystal mix, which for a reactive metal can take up most or all of the contact, as that may be only 11 Å thick", "the search is short and can miss the lowest arrangement, and the barriers have no image lowering or band bending", "the k-mesh is shifted to leave out the zone's centre, so states at a band's very edge aren't sampled; a negative barrier means that the Fermi level lies in the band, and its size is rough", "VASP supplied the band edges' small steps from the k-mesh to the true extrema, and the spin–orbit shift", "the learned potential was given Y in place of Er", "the two mixed elements' chemical potentials differ as the energies of formation of InAs and GaAs do, or as nearly as the contact allows", "InGaAs₂ is an ordered crystal, which stands for the alloy with equal parts"], "caution": "Some of these results are doubtful; see the notes after them.", "electron_barrier_eV": 0.13, "hole_barrier_eV": 0.38, "hse06_band_gap_eV": 0.52, "interface_energy_J_per_m2": 1.2, "interface_energy_with_no_reservoir_J_per_m2": 1.31, "values_are": "means over the cells", "cells_without_a_result": 0, "barrier_standard_error_eV": 0.15, "barrier_standard_error_is": "from the difference between a cell's two interfaces", "chemical_potentials_against_the_elements_eV": {"In": -0.36, "Ga": -0.49, "As": -0.36, "Er": -3.23}, "cells": [{"contact_face": "(100)", "contact_strains_percent": [2.3, 2.3], "area_angstrom2": 69.0, "formula": "As48Er22Ga13In16", "electron_barrier_eV": 0.03, "hole_barrier_eV": 0.49, "interface_energy_J_per_m2": 1.15, "rough_electron_barriers_at_the_semiconductors_upper_and_lower_faces_from_the_field_in_its_middle_eV": [0.33, -0.28], "depth_of_the_deepest_atom_whose_bonding_differs_from_the_bulks_angstrom": 4.9, "k_mesh": [4, 4, 1], "largest_force_eV_per_angstrom": 0.093, "relaxation_settled": true, "thickest_mixed_layer_angstrom": 0.3, "contact_atoms": 42, "contact_atoms_over_3.6_angstrom_from_the_semiconductors": 26, "structure_from_the_learned_potential": {"lattice_angstrom": [[8.308, 0.0, 0.0], [0.0, 8.308, 0.0], [4.155, -1.929, 36.286]], "species": ["Er", "As", "As", "As", "As", "Er", "Er", "Er", "As", "Er", "Er", "Er", "Er", "As", "As", "As", "In", "As", "As", "As", "As", "In", "Er", "Er", "In", "Ga", "Ga", "Ga", "Ga", "As", "As", "As", "As", "In", "In", "In", "In", "As", "As", "As", "As", "Ga", "Ga", "Ga", "Ga", "As", "As", "As", "As", "In", "In", "In", "In", "As", "As", "As", "As", "Ga", "Ga", "Ga", "Ga", "As", "As", "As", "As", "In", "In", "In", "In", "As", "As", "As", "As", "In", "Ga", "As", "As", "As", "As", "Er", "Er", "Er", "Er", "Er", "Er", "Er", "Er", "As", "As", "As", "As", "Er", "Er", "Er", "Er", "As", "As", "As", "As"], "cartesian_positions_angstrom": [[2.08, 6.079, -15.562], [-0.002, -0.155, -15.488], [4.159, -0.158, -15.49], [0.006, 3.992, -15.455], [4.152, 3.996, -15.459], [6.233, 1.921, -15.507], [6.236, 6.059, -15.51], [2.082, 1.922, -15.5], [2.077, 6.037, -12.673], [-0.028, -0.185, -12.64], [4.189, -0.184, -12.642], [-0.017, 3.989, -12.569], [4.179, 3.992, -12.574], [6.234, 6.052, -12.554], [6.233, 1.908, -12.578], [2.078, 1.905, -12.591], [2.09, 6.826, -10.192], [8.168, 3.754, -9.492], [8.26, -0.108, -9.615], [4.3, 3.744, -9.506], [4.215, -0.093, -9.622], [6.249, 5.997, -9.715], [2.075, 1.826, -9.808], [6.244, 1.785, -9.758], [2.085, 4.747, -8.584], [-0.012, -0.763, -7.18], [8.098, 5.042, -7.07], [4.182, -0.734, -7.188], [4.441, 5.077, -7.173], [6.239, 8.329, -6.007], [6.229, 4.133, -5.895], [2.084, -0.014, -6.026], [2.087, 4.175, -5.956], [6.231, 6.231, -4.323], [6.231, 2.077, -4.323], [2.077, 6.231, -4.323], [2.077, 2.077, -4.323], [0.0, 6.231, -2.726], [8.308, 2.077, -2.726], [4.154, 6.231, -2.726], [4.154, 2.077, -2.726], [0.0, 0.0, -1.363], [8.308, 4.154, -1.363], [4.154, 0.0, -1.363], [4.154, 4.154, -1.363], [6.231, 8.308, 0.0], [6.231, 4.154, 0.0], [2.077, 0.0, 0.0], [2.077, 4.154, 0.0], [6.231, 6.231, 1.597], [6.231, 2.077, 1.597], [2.077, 6.231, 1.597], [2.077, 2.077, 1.597], [0.0, 6.231, 3.195], [8.308, 2.077, 3.195], [4.154, 6.231, 3.195], [4.154, 2.077, 3.195], [0.0, 0.0, 4.557], [8.308, 4.154, 4.557], [4.154, 0.0, 4.557], [4.154, 4.154, 4.557], [6.237, 8.303, 5.94], [6.218, 4.149, 5.9], [2.072, -0.005, 5.942], [2.09, 4.147, 5.9], [6.22, 2.099, 7.535], [6.218, 6.198, 7.536], [2.078, 6.195, 7.536], [2.08, 2.1, 7.538], [8.303, 2.472, 9.135], [8.303, 5.826, 9.136], [4.149, 6.419, 9.169], [4.152, 1.876, 9.171], [8.295, 8.303, 9.77], [4.175, 4.146, 9.974], [6.104, 4.147, 12.023], [2.2, 4.146, 12.032], [6.342, 8.301, 12.064], [1.964, 8.301, 12.06], [0.003, 6.117, 12.109], [0.002, 2.174, 12.112], [4.152, 6.337, 12.113], [4.153, 1.955, 12.115], [6.19, 4.146, 14.956], [2.118, 4.145, 14.966], [2.043, 8.301, 14.972], [6.266, 8.3, 14.974], [-0.002, 2.105, 15.001], [-0.001, 6.189, 14.997], [4.152, 6.255, 15.005], [4.153, 2.039, 15.01], [0.004, 6.217, 17.875], [0.003, 2.071, 17.884], [4.154, 6.229, 17.878], [4.156, 2.058, 17.889], [6.241, 8.299, 17.902], [6.224, 4.146, 17.877], [2.069, 8.3, 17.9], [2.086, 4.144, 17.898]]}, "structure_relaxed_in_r2scan": {"lattice_angstrom": [[8.308, 0.0, 0.0], [0.0, 8.308, 0.0], [4.127, -1.945, 36.075]], "species": ["Er", "As", "As", "As", "As", "Er", "Er", "Er", "As", "Er", "Er", "Er", "Er", "As", "As", "As", "In", "As", "As", "As", "As", "In", "Er", "Er", "In", "Ga", "Ga", "Ga", "Ga", "As", "As", "As", "As", "In", "In", "In", "In", "As", "As", "As", "As", "Ga", "Ga", "Ga", "Ga", "As", "As", "As", "As", "In", "In", "In", "In", "As", "As", "As", "As", "Ga", "Ga", "Ga", "Ga", "As", "As", "As", "As", "In", "In", "In", "In", "As", "As", "As", "As", "In", "Ga", "As", "As", "As", "As", "Er", "Er", "Er", "Er", "Er", "Er", "Er", "Er", "As", "As", "As", "As", "Er", "Er", "Er", "Er", "As", "As", "As", "As"], "cartesian_positions_angstrom": [[2.099, 6.099, -15.473], [0.017, -0.136, -15.411], [4.183, -0.146, -15.402], [0.026, 4.009, -15.376], [4.174, 4.019, -15.39], [6.251, 1.94, -15.437], [6.261, 6.08, -15.45], [2.099, 1.941, -15.447], [2.087, 6.064, -12.591], [0.004, -0.153, -12.614], [4.192, -0.147, -12.589], [0.007, 4.002, -12.527], [4.183, 4.004, -12.557], [6.252, 6.075, -12.526], [6.261, 1.926, -12.529], [2.089, 1.922, -12.56], [2.134, 6.792, -10.077], [8.293, 3.793, -9.455], [8.308, -0.037, -9.567], [4.254, 3.715, -9.642], [4.213, 0.03, -9.652], [6.621, 6.105, -9.837], [2.102, 1.903, -9.82], [6.273, 1.874, -9.744], [2.319, 4.84, -8.273], [-0.022, -0.884, -7.146], [8.024, 4.882, -6.986], [4.148, -0.67, -7.218], [5.034, 5.398, -7.858], [6.235, 8.337, -6.003], [5.98, 4.168, -5.941], [2.063, -0.02, -6.014], [1.806, 4.148, -5.848], [6.231, 6.231, -4.323], [6.231, 2.077, -4.323], [2.077, 6.231, -4.323], [2.077, 2.077, -4.323], [0.0, 6.231, -2.726], [8.308, 2.077, -2.726], [4.154, 6.231, -2.726], [4.154, 2.077, -2.726], [0.0, 0.0, -1.363], [8.308, 4.154, -1.363], [4.154, 0.0, -1.363], [4.154, 4.154, -1.363], [6.231, 8.308, 0.0], [6.231, 4.154, 0.0], [2.077, 0.0, 0.0], [2.077, 4.154, 0.0], [6.231, 6.231, 1.597], [6.231, 2.077, 1.597], [2.077, 6.231, 1.597], [2.077, 2.077, 1.597], [0.0, 6.231, 3.195], [8.308, 2.077, 3.195], [4.154, 6.231, 3.195], [4.154, 2.077, 3.195], [0.0, 0.0, 4.557], [8.308, 4.154, 4.557], [4.154, 0.0, 4.557], [4.154, 4.154, 4.557], [6.238, 8.306, 5.947], [6.218, 4.153, 5.905], [2.07, -0.003, 5.947], [2.09, 4.152, 5.906], [6.226, 2.103, 7.55], [6.226, 6.2, 7.551], [2.08, 6.2, 7.55], [2.081, 2.103, 7.55], [8.307, 2.497, 9.145], [8.307, 5.803, 9.144], [4.153, 6.426, 9.176], [4.154, 1.871, 9.176], [8.305, 8.304, 9.773], [4.154, 4.148, 9.955], [6.129, 4.148, 12.008], [2.175, 4.147, 12.01], [6.315, 8.302, 12.036], [1.989, 8.303, 12.037], [-0.002, 6.14, 12.127], [-0.001, 2.157, 12.128], [4.152, 6.318, 12.122], [4.152, 1.978, 12.125], [6.194, 4.146, 14.921], [2.107, 4.146, 14.925], [2.046, 8.301, 14.932], [6.255, 8.301, 14.93], [-0.004, 2.111, 14.954], [-0.003, 6.182, 14.952], [4.15, 6.261, 14.954], [4.151, 2.032, 14.96], [-0.002, 6.221, 17.794], [-0.003, 2.07, 17.796], [4.148, 6.229, 17.791], [4.149, 2.063, 17.804], [6.238, 8.3, 17.8], [6.217, 4.147, 17.793], [2.062, 8.302, 17.805], [2.084, 4.144, 17.803]]}}, {"contact_face": "(100)", "contact_strains_percent": [2.3, 2.3], "area_angstrom2": 86.3, "formula": "As64Er25Ga20In22", "electron_barrier_eV": 0.24, "hole_barrier_eV": 0.28, "interface_energy_J_per_m2": 1.24, "k_mesh": [4, 4, 1], "largest_force_eV_per_angstrom": 0.104, "relaxation_settled": true, "thickest_mixed_layer_angstrom": 0.0, "contact_atoms": 50, "contact_atoms_over_3.6_angstrom_from_the_semiconductors": 33, "structure_from_the_learned_potential": {"lattice_angstrom": [[4.154, 8.308, 0.0], [-8.308, 4.154, 0.0], [-1.335, 3.882, 38.958]], "species": ["As", "As", "As", "As", "As", "Er", "Er", "Er", "Er", "Er", "Er", "As", "Er", "Er", "Er", "Er", "As", "As", "As", "As", "In", "As", "As", "In", "In", "As", "As", "Ga", "Ga", "Ga", "Ga", "Ga", "As", "As", "As", "As", "As", "In", "In", "In", "In", "In", "As", "As", "As", "As", "As", "Ga", "Ga", "Ga", "Ga", "Ga", "As", "As", "As", "As", "As", "In", "In", "In", "In", "In", "As", "As", "As", "As", "As", "Ga", "Ga", "Ga", "Ga", "Ga", "As", "As", "As", "As", "As", "In", "In", "In", "In", "In", "As", "As", "As", "As", "As", "Ga", "Ga", "Ga", "Ga", "Ga", "As", "As", "As", "As", "As", "In", "In", "In", "In", "Er", "As", "As", "As", "As", "Er", "Er", "As", "Er", "Er", "As", "Er", "Er", "Er", "Er", "As", "As", "Er", "As", "As", "Er", "Er", "Er", "Er", "Er", "As", "As", "As", "As", "As"], "cartesian_positions_angstrom": [[-0.747, 2.346, -14.609], [-3.238, 5.653, -14.602], [-6.562, 3.157, -14.55], [0.087, 8.144, -14.613], [2.556, 4.827, -14.672], [-3.664, 2.75, -14.603], [-0.357, 5.247, -14.598], [-6.161, 6.056, -14.683], [-1.144, -0.564, -14.604], [-2.807, 8.57, -14.608], [-0.766, 2.254, -11.639], [-3.581, 2.767, -11.717], [-6.561, 3.004, -11.433], [-3.269, 5.664, -11.682], [2.642, 4.862, -11.867], [0.084, 8.196, -11.736], [-0.331, 5.258, -11.588], [-6.152, 5.973, -11.901], [-2.809, 8.503, -11.767], [-1.191, -0.596, -11.711], [-0.868, 6.106, -8.946], [-3.698, 6.181, -8.65], [-0.875, 10.584, -8.826], [-6.142, 6.962, -9.44], [2.103, 5.863, -8.719], [-0.212, 1.972, -8.701], [-3.456, 10.431, -8.587], [-4.238, 4.157, -7.313], [-3.881, 8.276, -7.242], [0.04, -0.001, -7.26], [-0.17, 3.988, -7.327], [-0.086, 8.449, -7.617], [-6.239, 4.2, -5.862], [2.114, 4.18, -6.027], [1.994, 8.31, -6.059], [-2.168, 4.114, -5.894], [-1.896, 8.292, -5.859], [-2.077, 10.385, -4.323], [-6.231, 6.231, -4.323], [2.077, 6.231, -4.323], [-2.077, 2.077, -4.323], [-2.077, 6.231, -4.323], [-4.154, 2.077, -2.726], [-4.154, 6.231, -2.726], [-4.154, 10.385, -2.726], [0.0, 2.077, -2.726], [0.0, 6.231, -2.726], [-4.154, 4.154, -1.363], [-4.154, 8.308, -1.363], [0.0, 0.0, -1.363], [0.0, 4.154, -1.363], [0.0, 8.308, -1.363], [-6.231, 4.154, 0.0], [2.077, 4.154, 0.0], [2.077, 8.308, 0.0], [-2.077, 4.154, 0.0], [-2.077, 8.308, 0.0], [-2.077, 10.385, 1.597], [-6.231, 6.231, 1.597], [2.077, 6.231, 1.597], [-2.077, 2.077, 1.597], [-2.077, 6.231, 1.597], [-4.154, 2.077, 3.195], [-4.154, 6.231, 3.195], [-4.154, 10.385, 3.195], [0.0, 2.077, 3.195], [0.0, 6.231, 3.195], [-4.154, 4.154, 4.557], [-4.154, 8.308, 4.557], [0.0, 0.0, 4.557], [0.0, 4.154, 4.557], [0.0, 8.308, 4.557], [-6.236, 4.154, 5.917], [2.078, 4.149, 5.933], [2.083, 8.299, 5.918], [-2.074, 4.114, 5.927], [-2.081, 8.339, 5.928], [-2.081, 6.226, 7.465], [-6.283, 6.219, 7.526], [2.124, 6.233, 7.527], [-2.104, 2.035, 7.55], [-2.056, 10.418, 7.55], [0.003, 6.327, 9.045], [-4.162, 6.118, 9.047], [-0.04, 2.082, 9.159], [-4.119, 10.365, 9.16], [-0.003, 10.375, 9.202], [-4.048, 8.162, 10.378], [-0.111, 4.281, 10.376], [4.151, 8.301, 10.544], [-0.11, 8.302, 10.566], [-4.051, 4.137, 10.566], [-6.235, 8.3, 11.521], [-2.019, 4.533, 11.952], [2.01, 8.398, 11.959], [-2.139, 7.91, 11.958], [-6.172, 4.045, 11.961], [-6.653, 6.327, 13.127], [2.497, 6.12, 13.127], [-1.327, 2.352, 13.139], [-2.833, 10.093, 13.14], [-2.082, 6.217, 14.584], [0.819, 5.801, 15.392], [-4.991, 6.633, 15.398], [-2.513, 3.314, 15.516], [-1.661, 9.129, 15.516], [-5.452, 3.747, 15.64], [1.279, 8.691, 15.631], [4.146, 8.296, 15.78], [0.361, 2.877, 15.862], [-4.533, 9.555, 15.858], [-2.09, 6.22, 18.443], [-4.951, 6.603, 18.512], [0.771, 5.83, 18.494], [-2.497, 3.346, 18.51], [-1.68, 9.091, 18.513], [1.217, 8.718, 18.487], [-5.393, 3.719, 18.502], [4.147, 8.295, 18.588], [0.418, 2.917, 18.625], [-4.594, 9.52, 18.618], [1.232, 8.715, 21.409], [-5.4, 3.72, 21.44], [0.411, 2.892, 21.503], [-2.088, 6.215, 21.424], [-4.577, 9.53, 21.483], [-2.498, 3.308, 21.417], [-4.994, 6.621, 21.415], [0.823, 5.808, 21.38], [-1.673, 9.129, 21.428], [4.144, 8.292, 21.45]]}, "structure_relaxed_in_r2scan": {"lattice_angstrom": [[4.154, 8.308, 0.0], [-8.308, 4.154, 0.0], [-1.335, 3.908, 38.803]], "species": ["As", "As", "As", "As", "As", "Er", "Er", "Er", "Er", "Er", "Er", "As", "Er", "Er", "Er", "Er", "As", "As", "As", "As", "In", "As", "As", "In", "In", "As", "As", "Ga", "Ga", "Ga", "Ga", "Ga", "As", "As", "As", "As", "As", "In", "In", "In", "In", "In", "As", "As", "As", "As", "As", "Ga", "Ga", "Ga", "Ga", "Ga", "As", "As", "As", "As", "As", "In", "In", "In", "In", "In", "As", "As", "As", "As", "As", "Ga", "Ga", "Ga", "Ga", "Ga", "As", "As", "As", "As", "As", "In", "In", "In", "In", "In", "As", "As", "As", "As", "As", "Ga", "Ga", "Ga", "Ga", "Ga", "As", "As", "As", "As", "As", "In", "In", "In", "In", "Er", "As", "As", "As", "As", "Er", "Er", "As", "Er", "Er", "As", "Er", "Er", "Er", "Er", "As", "As", "Er", "As", "As", "Er", "Er", "Er", "Er", "Er", "As", "As", "As", "As", "As"], "cartesian_positions_angstrom": [[-0.748, 2.312, -14.574], [-3.241, 5.626, -14.562], [-6.569, 3.132, -14.498], [0.087, 8.118, -14.573], [2.551, 4.8, -14.665], [-3.664, 2.735, -14.536], [-0.367, 5.218, -14.551], [-6.166, 6.033, -14.627], [-1.149, -0.59, -14.547], [-2.801, 8.544, -14.556], [-0.773, 2.243, -11.637], [-3.574, 2.729, -11.697], [-6.538, 2.974, -11.451], [-3.278, 5.642, -11.674], [2.649, 4.795, -11.94], [0.076, 8.174, -11.75], [-0.33, 5.235, -11.584], [-6.156, 5.958, -11.856], [-2.812, 8.48, -11.727], [-1.197, -0.637, -11.662], [-0.886, 6.045, -8.891], [-3.699, 6.2, -8.651], [-0.898, 10.586, -8.823], [-6.153, 7.077, -9.419], [2.118, 6.299, -9.115], [-0.201, 1.996, -8.698], [-3.434, 10.438, -8.593], [-4.252, 4.171, -7.324], [-3.925, 8.318, -7.244], [0.05, 0.007, -7.266], [-0.153, 4.014, -7.298], [-0.068, 8.466, -7.612], [-6.243, 4.198, -5.858], [2.097, 4.159, -6.008], [2.013, 8.316, -6.032], [-2.187, 4.112, -5.885], [-1.91, 8.295, -5.874], [-2.077, 10.385, -4.323], [-6.231, 6.231, -4.323], [2.077, 6.231, -4.323], [-2.077, 2.077, -4.323], [-2.077, 6.231, -4.323], [-4.154, 2.077, -2.726], [-4.154, 6.231, -2.726], [-4.154, 10.385, -2.726], [0.0, 2.077, -2.726], [0.0, 6.231, -2.726], [-4.154, 4.154, -1.363], [-4.154, 8.308, -1.363], [0.0, 0.0, -1.363], [0.0, 4.154, -1.363], [0.0, 8.308, -1.363], [-6.231, 4.154, 0.0], [2.077, 4.154, 0.0], [2.077, 8.308, 0.0], [-2.077, 4.154, 0.0], [-2.077, 8.308, 0.0], [-2.077, 10.385, 1.597], [-6.231, 6.231, 1.597], [2.077, 6.231, 1.597], [-2.077, 2.077, 1.597], [-2.077, 6.231, 1.597], [-4.154, 2.077, 3.195], [-4.154, 6.231, 3.195], [-4.154, 10.385, 3.195], [0.0, 2.077, 3.195], [0.0, 6.231, 3.195], [-4.154, 4.154, 4.557], [-4.154, 8.308, 4.557], [0.0, 0.0, 4.557], [0.0, 4.154, 4.557], [0.0, 8.308, 4.557], [-6.237, 4.155, 5.917], [2.076, 4.151, 5.931], [2.082, 8.301, 5.917], [-2.074, 4.12, 5.928], [-2.081, 8.337, 5.928], [-2.079, 6.228, 7.477], [-6.287, 6.222, 7.527], [2.128, 6.233, 7.527], [-2.105, 2.037, 7.553], [-2.055, 10.418, 7.554], [0.01, 6.336, 9.054], [-4.169, 6.114, 9.053], [-0.043, 2.093, 9.166], [-4.117, 10.357, 9.167], [-0.003, 10.379, 9.21], [-4.05, 8.155, 10.394], [-0.109, 4.294, 10.393], [4.151, 8.302, 10.546], [-0.107, 8.308, 10.585], [-4.055, 4.141, 10.585], [-6.234, 8.3, 11.532], [-2.026, 4.526, 11.967], [2.017, 8.406, 11.97], [-2.135, 7.921, 11.969], [-6.18, 4.044, 11.97], [-6.652, 6.325, 13.158], [2.492, 6.122, 13.152], [-1.313, 2.345, 13.17], [-2.847, 10.104, 13.17], [-2.084, 6.218, 14.583], [0.828, 5.804, 15.412], [-4.998, 6.631, 15.421], [-2.503, 3.301, 15.529], [-1.668, 9.138, 15.528], [-5.448, 3.742, 15.684], [1.277, 8.696, 15.665], [4.146, 8.295, 15.741], [0.368, 2.869, 15.886], [-4.538, 9.562, 15.876], [-2.088, 6.22, 18.399], [-4.948, 6.607, 18.519], [0.769, 5.828, 18.493], [-2.496, 3.352, 18.512], [-1.68, 9.087, 18.512], [1.214, 8.714, 18.455], [-5.389, 3.722, 18.478], [4.149, 8.294, 18.564], [0.418, 2.92, 18.598], [-4.591, 9.512, 18.584], [1.233, 8.714, 21.337], [-5.402, 3.722, 21.39], [0.412, 2.89, 21.46], [-2.093, 6.217, 21.366], [-4.582, 9.537, 21.43], [-2.502, 3.307, 21.363], [-4.993, 6.621, 21.361], [0.824, 5.806, 21.32], [-1.672, 9.132, 21.367], [4.144, 8.292, 21.38]]}}], "notes_on_the_results": {"notes": ["at electron barriers under 0.17 eV the Fermi level is inside r²SCAN's own conduction band, whose electrons may hold the barrier up", "the search could add or remove atoms at the chemical potentials given, as if from a reservoir, and the interface energy includes what that gained; had the two crystals been their only source, with pure elements left over or the alloy's proportions shifted, the same cells would give 1.31 J/m², or less if those elements reacted in turn", "along (001) this ordered alloy is a stack of pure planes, and the search tried only three of each face's four endings, so which parent compound's layer meets the contact, and a surplus of up to a plane, may come from that limit or from only a slight preference", "the calculated gap is 0.2 to 0.4 eV narrower than the measured one"]}, "run_times": ["structure search with the learned potential PET-MAD, 3 runs (99 to 131 atoms): 340 to 430 s each on 16 vCPUs (AMD EPYC).", "r²SCAN relaxation in our DFT code, 2 runs (99 to 131 atoms): 175 to 181 s each on 16 vCPUs (AMD EPYC, Intel Xeon).", "r²SCAN single point in our DFT code (99 atoms): 696 s on 16 vCPUs (AMD EPYC).", "r²SCAN single point in our DFT code (131 atoms): 154 s on 60 vCPUs (Intel Xeon)."]}